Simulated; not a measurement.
{"formula": "C15H14O2", "space_group": "P-1", "property": "effective masses", "method": {"name": "r²SCAN+rVV10 without spin–orbit coupling or phonons, as the bare bands' conductivity masses, averaged over each edge's carriers at 300 K", "program": "The DFT code and BoltzTraP2 26.3.1"}, "notes": ["A carrier's mass is the harmonic mean over directions.", "The distance to the next band is the least at one k-point, among the states within 0.1 eV of the edge.", "A density-of-states mass gives the effective density of states at 300 K, and can lie under the conductivity mass where a band isn't parabolic.", "Values are capped at 50 mₑ. A heavier mass is only rough, and the interpolation's noise can make it far too light.", "Coordinates of k are in the reciprocal axes of the conventional cell.", "The remaining notes are on the crystal's structure and ground state.", "In a crystal of molecules, the gap in r²SCAN+rVV10 was typically 35 to 45% narrower than by G₀W₀ in our tests."], "structure": {"cell": {"a": 7.17, "b": 7.167, "c": 10.8, "alpha": 88.21, "beta": 88.1, "gamma": 82.3}, "sites": [["C", "2i", 0.0645, 0.0978, 0.1924], ["C", "2i", 0.0592, 0.1954, 0.0783], ["C", "2i", 0.0891, 0.8845, 0.7252], ["C", "2i", 0.1085, 0.693, 0.9532], ["C", "2i", 0.0876, 0.6137, 0.3008], ["C", "2i", 0.2293, 0.179, -0.0069], ["C", "2i", 0.2558, 0.7713, 0.7573], ["C", "2i", 0.2647, 0.6789, 0.8732], ["C", "2i", 0.2559, 0.6736, 0.3592], ["C", "2i", 0.2617, 0.6927, 0.4859], ["C", "2i", 0.4211, 0.7408, 0.5435], ["C", "2i", 0.4285, 0.7569, 0.6773], ["C", "2i", 0.4144, 0.7106, 0.2873], ["C", "2i", 0.4174, 0.2335, 0.531], ["C", "2i", 0.4255, 0.2432, 0.6597], ["H", "2i", -0.0218, 0.5942, 0.3706], ["H", "2i", 0.0274, 0.7198, 0.2331], ["H", "2i", 0.0813, 0.9622, 0.6372], ["H", "2i", 0.1158, 0.6152, 0.041], ["H", "2i", 0.1251, 0.4815, 0.2523], ["H", "2i", 0.1408, 0.6654, 0.5431], ["H", "2i", 0.193, 0.0097, 0.218], ["H", "2i", 0.2201, 0.2951, 0.9248], ["H", "2i", 0.2434, 0.0474, 0.9428], ["H", "2i", 0.279, 0.2101, 0.3902], ["H", "2i", 0.3035, 0.2172, 0.7161], ["H", "2i", 0.3567, 0.1784, 0.046], ["H", "2i", 0.3952, 0.5939, 0.8986], ["H", "2i", 0.4121, 0.7006, 0.1871], ["O", "2i", 0.2569, 0.199, 0.4818], ["O", "2i", 0.4181, 0.2404, 0.2721]], "relaxed_in": "r²SCAN+rVV10", "starting_structure": "a measured one from the Crystallography Open Database"}, "values": {"electron_mass_mₑ": 7.0, "electron_masses_by_direction_mₑ": {"at 4° from [10−1]": 2.8, "along b": 18, "at 24° from [101]": "over 50"}, "electron_density_of_states_mass_mₑ": 9.6, "effective_density_of_conduction_states_at_300_K_per_cm3": 7.5e+20, "conduction_bottom_at": "zone-boundary point k = (0, 0.5, 0.5)", "distance_to_the_next_conduction_band_eV": 0.08, "hole_mass_mₑ": 15, "hole_masses_by_direction_mₑ": {"at 2° from b": 5.4, "at 15° from the normal to the ab plane": "over 50", "at 16° from the normal to the bc plane": "over 50"}, "hole_density_of_states_mass_mₑ": 11, "effective_density_of_valence_states_at_300_K_per_cm3": 9.5e+20, "valence_top_at": "zone-boundary point k = (0.5, 0.5, 0.5)", "distance_to_the_next_valence_band_eV": 0.05}, "ground_state": {"method": "r²SCAN+rVV10", "program": "dft", "energy_above_hull_meV_per_atom": 152, "magnetic_order": "none"}, "notes_on_the_results": {"notes": ["Electrons, whose edge lies at the zone-boundary point k = (0, 0.5, 0.5): 2.75 mₑ at 4° from [10−1], 17.6 along b and 130 at 24° from [101], with a harmonic mean of 7.00. Their density-of-states mass, with all bands and valleys, is 9.65 mₑ. At the edge's own wavevector, the next band lies 0.39 eV higher. Among the states within 0.1 eV of the edge, that vertical distance falls to about 0.08 eV.", "The valence band comes within 0.02 eV of its top at the zone-boundary point k = (0, 0.5, 0.5) too.", "Holes, whose edge lies at the zone-boundary point k = (0.5, 0.5, 0.5): 5.39 mₑ at 2° from b, 71 at 15° from the normal to the ab plane and 260 at 16° from the normal to the bc plane, with a harmonic mean of 14.7. Their band comes within 0.02 eV of that edge at the zone-boundary point k = (0, 0.5, 0.5), where the gap counts as direct. Their density-of-states mass, with all bands and valleys, is 11.3 mₑ. At the edge's own wavevector, the next band lies 0.21 eV lower. Among the states within 0.1 eV of the edge, that vertical distance falls to about 0.05 eV.", "The remaining notes are on the crystal's structure and ground state.", "Its volume ends 9% smaller than in the measured structure from which it began. The calculation leaves out thermal and zero-point expansion."], "on_the_method": {"known_error": "We have no test on crystals of molecules or on bands as narrow as its electrons' and holes', whose masses depend strongly on the functional, and whose real carriers often hop as small polarons."}}, "run_times": {"this_property": ["r²SCAN+rVV10 single point with band energies, 5 runs (62 atoms, 24 k-points): from 12 s (bands at 51 k-points) to 1.7 min (bands at 320 k-points) on 16 vCPUs, summing to 4.2 min.", "BoltzTraP2, band interpolation and Boltzmann transport (62 atoms, 4 bands, 395 irreducible k-points): 4 s on 4 vCPUs (AMD EPYC).", "Together these used 68 vCPU-minutes."]}}